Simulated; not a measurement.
{"formula": "NiSeO4", "space_group": "C2/c", "property": "relaxed structure and formation energy", "method": {"name": "r²SCAN+U (U = 2.4 eV on Ni)", "program": "dft", "known_error": "On oxides and halides with a U in our tests, it missed measured formation enthalpies by 0.03 eV per atom and volumes by 1% on average. Its competing phases and elements may have used any of our builds. Put on one zero, their energies agreed within 0.13 meV per atom in nine of ten, but about one magnetic run in fifty ended in another state."}, "notes": ["A learned potential took the relaxation's first steps, and DFT finished it. No distortion of lower symmetry was looked for, except any that an order of spins or orbitals brings, so the crystal may be unstable against one.", "The hull is built from a list of measured and predicted phases of these elements, in the same method. Most of those were relaxed by a learned potential and then loosely by DFT, which in a few left the potential's cell as it was.", "The energies of the metals with a U, and of O₂, F₂ and Cl₂, each have a shift that is fitted to measured formation enthalpies.", "A label such as O1 counts that element's sites, in the structure's order.", "The formation energy is relative to Ni's fitted energy, trigonal Se and O₂'s fitted energy.", "In our tests on oxides of divalent Mn or Ni, the gap in r²SCAN with a U was mostly too narrow, by up to 1.8 eV.", "r²SCAN+U can choose the wrong magnetic order, or give one to a crystal that really has none."], "caution": "Some of these results are doubtful; see the notes after them.", "values": {"formation_energy_eV_per_atom": -0.862, "energy_above_hull_meV_per_atom": 124, "band_gap_eV": 2.89, "gap_is_direct": false, "least_direct_gap_eV": 3.01, "density_g_per_cm3": 4.02, "volume_Å3_per_atom": 13.88, "magnetic_order": "antiferromagnetic", "kind_of_order_is_decided_in_this_method": true, "net_moment_μB_per_formula_unit": 0.0, "dimensions_of_bonding": 3, "is_polar": false, "nearest_neighbours_Å": {"Se–O": 1.65, "Ni–O": 1.99}, "neighbours": {"Ni": "4 O at 1.99 Å [NiO₄ square]", "Se": "4 O (2 at 1.65 and 2 at 1.66 Å) [SeO₄ tetrahedron, angles 104 to 117°]", "O1": "1 Se at 1.65 Å and 1 Ni at 1.99 Å (Se–O–Ni 111°)", "O2": "1 Se at 1.66 Å and 1 Ni at 1.99 Å (Se–O–Ni 124°)"}, "lowest_mixture_of_other_formulas": [{"formula": "NiSeO3", "space_group": "C2/c", "share_of_atoms": 0.833, "formation_energy_eV_per_atom": -1.089, "structure_is_from": "the Materials Project"}, {"formula": "O2", "share_of_atoms": 0.167}], "energy_above_that_mixture_meV_per_atom": 45}, "measured": ["Measured on NiSeO4 (NiSO4 type, Cmcm): density 4.808 g/cm³ (298 K, X-ray density, X-ray powder diffraction).", "Measured on NiSeO4 (Cmcm): volume 11.58 Å³/atom (diffraction)."], "structure": {"cell": {"a": 8.022, "b": 5.634, "c": 7.42, "beta": 96.61}, "sites": [["Ni", "4c", 0.25, 0.25, 0], ["Se", "4e", 0, 0.0965, 0.25], ["O", "8f", 0.0176, 0.2597, 0.0689], ["O", "8f", 0.1766, 0.0581, 0.7793]], "relaxed_in": "r²SCAN+U (U = 2.4 eV on Ni)", "before_relaxation": {"source": "a calculated one from the Alexandria database", "space_group": "C2/c", "cell": {"a": 8.158, "b": 5.735, "c": 7.571, "beta": 96.65}, "sites": [["Ni", "4c", 0.25, 0.25, 0], ["Se", "4e", 0, 0.0939, 0.25], ["O", "8f", 0.0206, 0.2581, 0.0706], ["O", "8f", 0.1766, 0.0602, 0.7822]]}}, "notes_on_the_results": {"notes": ["Through its 4 O, Ni shares corners with 4 Se. Through its 4 O, Se shares corners with 4 Ni.", "The crystal lies 124 meV per atom above another structure of this formula, a measured one (COD 1537319) in space group Cmcm. That structure has a formation energy of −0.986 eV per atom and 11.7 Å³ per atom, and is listed with 12 atoms in its primitive cell. On its own mesh of k-points, that structure's gap is 3.2 eV in r²SCAN+U (a full calculation may find another magnetic order, and a gap that differs by about 1 eV).", "Occupations of the d shells' natural orbitals, out of 1 for each spin, with U = 2.4 eV on Ni: Ni, majority 1.00 × 3, 0.99 × 2 and minority 1.00 × 2, 0.99, 0.18, 0.05.", "The electrons with a U may settle in several states, and this is the lowest that a search found in this cell.", "The band gap is indirect, from a point near k = (0.2, 0.57, −0.03) to Γ. The least direct gap lies at the zone-boundary point k = (1, 0, 0). Here k is in the reciprocal axes of the conventional cell."]}, "run_times": {"relaxation_and_ground_state": ["The learned potential PET-OMat, first guess at the structure, which DFT may not use (12 atoms): 10 s on 4 vCPUs (Intel Xeon).", "r²SCAN+U single point, 20 runs: from 5 s (12 atoms, 48 k-points, light settings) to 29 s (12 atoms, 63 k-points, spin-polarised) on 4 vCPUs (AMD EPYC), summing to 5.4 min.", "r²SCAN+U single point, 4 runs (spin-polarised): from 9 s (24 atoms, 24 k-points, light settings) to 24 s (12 atoms, 256 k-points) on 16 vCPUs (AMD EPYC), summing to 59 s.", "r²SCAN+U search for the lowest filling of the orbitals, 2 runs (12 atoms, 18 k-points, spin-polarised, light settings): 14 s to 3.8 min each on 4 vCPUs (AMD EPYC).", "r²SCAN+U relaxation (12 atoms, 63 k-points, spin-polarised, 7 steps): 19 s on 16 vCPUs (AMD EPYC).", "r²SCAN+U relaxation (12 atoms, 63 k-points, 8 steps): 24 s on 4 vCPUs (AMD EPYC).", "r²SCAN+U single point with band energies, 2 runs (12 atoms, 256 k-points, spin-polarised): 20 s (bands at 201 k-points) and 21 s (bands at 74 k-points) on 16 vCPUs (AMD EPYC).", "Together these used 72 vCPU-minutes."]}}